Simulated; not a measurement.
{"material": "amorphous SiO₂/largely crystalline HfO₂ with an oxide layer of 75% Gd and 25% Zr", "family": "dipole layers between amorphous silica and largely crystalline hafnia", "design": {"dopant": "Zr", "codopant": "Gd", "share": 75}, "added_cations_1e14_per_cm2": {"Gd": 5.44, "Zr": 1.81}, "method": "Learned potentials made this structure. NEP89 quenched the two films, and PET-MAD relaxed them, and then, with every mass set to 25 u, melted the middle of the stack at 5000 K, held it at 3200 K for 4.5 ps, cooled it to 1400 K in 9 ps and then to 100 K, and relaxed it. r²SCAN in VASP at 420 eV (PAW, Γ point, dipole correction) then relaxed it for up to 12 steps, towards 0.12 eV/Å. Atoms tagged 0 stayed where the potentials put them, and those tagged 2 moved as one body. A threshold shift is the vacuum step of a blank, which is the same stack with a layer of HfO₂, less this stack's. The learned potential is poor for open 4f shells, so it melted Y in place of Gd, and only the DFT relaxation tells the two apart. There Gd is trivalent, with its 4f electrons held in the core, so their levels are left out of the gap. Our DFT code has no PAW file of Eu, Gd or Yb with 4f in the core, so VASP calculated these cells. The undoped ones are our DFT code's.", "check_against_measurements": "This method missed its check: for six elements, differences between mean shifts were 0.32 V off, where 0.25 was allowed and predicting no change gives 0.44. That supports a large change's direction, and not its size. The other quantities are unchecked. Measured with Gd alone, in other stacks: about −0.35 V from a cap of unknown dose, though +0.11 V without the gate's silicon overlayer (Caraveo-Frescas et al., Applied Physics Letters, 2012). No measured shift was compared for Zr.", "limits": "There is no silicon channel, gate metal or fixed charge, and the layer was put at the interface by hand. The potentials have no explicit long-range electrostatics. PET-MAD's energies favour large dipoles more than r²SCAN's do, so it probably exaggerates differences between layers. The slab's free faces can set its gap. The melt's height is fixed by an assumed volume for each oxide, which the added thickness mostly repeats.", "note": "This is one small glass. Its step scatters from glass to glass by 0.6 to 1.2 V, depending on the layer, so only the mean of many is a prediction. A state's shares are of its weight inside VASP's PAW spheres, and another division would give other shares.", "zero_of_the_shifts": "The blank only adds HfO₂ to HfO₂, which should shift nothing, yet its vacuum step lies 0.26 ± 0.05 V from that of the stack with no layer, for an unknown cause. So the zero of these shifts is unsure by about that much, and those from the blank were mostly more negative than the measured ones. This layer's mean shift is negative from the blank and positive from the stack with no layer, so the calculation doesn't show which way it moves a threshold.", "threshold_shift_of_all_cells_V": {"mean": -0.244, "standard_error": 0.07, "cells": 128, "mean_from_the_stack_with_no_layer": 0.021}, "r2SCAN": {"vacuum_step_hafnia_less_silica_eV": -0.305, "slab_gap_eV": 4.408, "highest_filled_state_shares": {"O": 0.93, "Si": 0.0, "Hf": 0.04, "Gd": 0.03, "Zr": 0.0}, "lowest_empty_state_shares": {"O": 0.33, "Si": 0.12, "Hf": 0.12, "Gd": 0.21, "Zr": 0.23}, "threshold_shift_V": -0.149, "largest_force_left_eV_per_angstrom": 0.086, "dopants": {"Gd": {"effective_coordination_number": 5.58, "oxygen_bond_angstrom": 2.306, "share_of_its_oxygens_on_Si": 0.33, "share_of_its_oxygens_on_Hf": 0.7}, "Zr": {"effective_coordination_number": 4.49, "oxygen_bond_angstrom": 2.021, "share_of_its_oxygens_on_Si": 0.4, "share_of_its_oxygens_on_Hf": 0.4}}, "Si_O_Si_bridges": 41, "oxygens_on_one_Si": 13, "O_O_bonds": 0}, "structure_from_the_learned_potentials": {"cell_angstrom": [10.5, 10.5, 30.0], "elements": "O O Si Si Si O O O Si O O Si O O Si O Si O Si Si O O O O O Si O Si O O O O Si O Si Si O O Si O O O O Si O O O O O O Si O O Si O O O O O O Si O Si O Si Si O O O Si Si O O O O O O O Hf O O Hf O Hf O Hf Hf O Hf O Hf Hf O O Hf O O O Hf O O O O O O Hf O O Hf O O Hf O O Hf O Hf O Hf O Hf Hf Hf O Hf O Hf O O O Hf O O O O O O O O O Hf O O Hf O O O Gd Gd Zr Gd O O O O Gd Zr Gd O O O O O Gd O", "tags": "111000111001100110111010000111100000001000100111101011110011111010111000221111211121221112211211222122211221112111112111122122111212121122111112111111111111111111111", "positions_angstrom": [[0.949, 0.179, 12.48], [9.731, 0.956, 10.72], [1.0, 6.543, 11.271], [5.177, 0.056, 7.201], [10.236, 8.836, 7.587], [8.065, 0.122, 8.9], [2.831, 5.539, 13.945], [9.771, 3.45, 15.415], [6.154, 0.025, 12.646], [1.141, 4.42, 7.981], [4.697, 5.555, 6.021], [3.167, 5.029, 15.473], [7.519, 0.199, 13.4], [2.021, 5.082, 5.616], [1.091, 3.98, 6.414], [2.432, 7.109, 11.849], [3.872, 9.463, 14.573], [6.965, 6.523, 7.164], [9.151, 10.144, 9.994], [4.579, 4.05, 9.559], [1.129, 6.398, 9.661], [5.476, 10.496, 8.764], [8.223, 6.857, 9.575], [4.266, 1.364, 6.802], [8.49, 2.088, 7.171], [3.159, 6.142, 6.146], [2.283, 10.496, 5.831], [5.134, 0.154, 10.335], [0.595, 5.186, 11.97], [1.584, 2.093, 10.774], [4.933, 6.303, 12.626], [9.384, 10.019, 6.791], [2.674, 8.983, 6.344], [4.204, 9.258, 6.922], [2.622, 1.268, 6.814], [8.585, 3.684, 6.828], [8.774, 4.814, 8.008], [2.877, 6.382, 7.734], [2.732, 1.557, 9.784], [6.706, 0.15, 6.595], [2.934, 7.616, 5.462], [1.292, 8.655, 7.176], [0.556, 8.381, 13.84], [8.154, 0.487, 7.322], [1.854, 2.555, 6.236], [8.378, 9.138, 10.996], [3.956, 2.556, 9.324], [3.655, 7.997, 14.05], [5.38, 3.919, 10.956], [9.471, 7.399, 7.394], [5.461, 2.964, 12.293], [7.084, 4.106, 6.237], [7.978, 6.758, 12.146], [0.371, 1.513, 11.756], [5.786, 9.558, 11.336], [4.445, 9.661, 16.045], [10.009, 3.853, 5.981], [5.543, 4.683, 8.384], [2.066, 3.769, 15.46], [10.277, 7.582, 11.354], [8.721, 7.544, 10.961], [3.229, 4.9, 9.771], [0.897, 9.912, 13.898], [2.164, 1.002, 8.374], [3.455, 6.762, 13.032], [2.068, 5.464, 8.797], [10.332, 2.495, 12.905], [3.551, 0.349, 10.528], [5.831, 1.384, 11.552], [8.352, 6.4, 8.027], [6.032, 5.204, 6.911], [10.206, 9.215, 9.168], [9.295, 3.319, 22.893], [1.789, 10.18, 22.274], [7.674, 0.994, 20.773], [2.038, 3.022, 18.707], [4.466, 7.192, 18.834], [9.65, 10.396, 18.946], [3.232, 8.58, 22.723], [9.802, 8.483, 16.866], [7.536, 4.259, 20.84], [8.442, 5.088, 19.195], [9.873, 8.663, 24.538], [5.867, 3.526, 21.771], [1.82, 1.585, 24.199], [3.0, 1.543, 22.536], [3.115, 8.767, 18.651], [4.905, 5.657, 21.613], [5.914, 3.285, 17.159], [4.049, 3.362, 22.689], [8.606, 1.4, 22.688], [0.577, 10.42, 20.589], [10.36, 8.533, 20.483], [6.73, 4.736, 23.433], [5.967, 0.037, 21.59], [1.51, 1.43, 16.511], [9.686, 7.013, 22.652], [7.132, 7.726, 24.464], [5.857, 6.6, 23.512], [7.348, 6.591, 14.777], [9.8, 10.155, 22.398], [1.424, 3.535, 22.4], [1.9, 8.631, 24.353], [6.697, 2.148, 22.82], [10.27, 0.005, 14.964], [0.546, 6.906, 24.113], [1.643, 6.795, 22.414], [6.646, 9.115, 20.256], [5.686, 7.306, 20.435], [4.72, 3.647, 18.894], [1.812, 5.01, 24.422], [3.698, 1.81, 19.113], [4.59, 4.332, 15.843], [10.105, 1.73, 20.861], [8.587, 1.616, 19.076], [3.113, 8.548, 20.726], [8.639, 5.223, 22.654], [1.81, 7.103, 18.932], [0.864, 3.371, 20.372], [4.258, 1.851, 17.095], [0.647, 6.744, 20.512], [2.943, 5.156, 22.714], [0.432, 3.368, 24.093], [7.301, 9.457, 17.218], [8.302, 8.523, 23.059], [9.815, 1.403, 24.381], [0.419, 10.315, 17.141], [2.192, 5.055, 20.616], [2.2, 1.674, 20.715], [7.299, 10.316, 23.057], [0.733, 6.894, 17.051], [9.836, 5.194, 24.434], [7.189, 6.649, 19.302], [5.316, 8.371, 22.276], [7.358, 6.905, 22.017], [0.917, 4.955, 17.663], [3.861, 6.746, 23.774], [4.227, 0.004, 22.961], [6.568, 1.795, 15.834], [1.718, 10.391, 18.898], [0.424, 3.105, 17.003], [4.85, 1.709, 20.881], [9.442, 1.475, 17.086], [0.607, 10.253, 23.987], [7.502, 4.314, 17.655], [4.189, 2.674, 13.2], [2.813, 6.187, 16.513], [8.643, 1.67, 14.829], [9.132, 7.939, 14.807], [5.867, 0.189, 17.134], [8.429, 8.473, 18.79], [1.837, 8.749, 16.982], [6.713, 3.62, 13.107], [4.458, 10.359, 18.758], [2.447, 10.3, 14.476], [3.127, 5.246, 18.599], [6.718, 5.725, 13.235], [0.48, 4.52, 13.934], [4.875, 10.36, 13.633], [10.418, 6.263, 15.311], [9.766, 3.322, 18.902], [9.995, 5.072, 20.885], [9.763, 6.603, 18.741], [3.309, 1.923, 15.15], [6.688, 1.716, 18.398]]}, "structure_after_r2SCAN": {"cell_angstrom": [10.5, 10.5, 30.0], "elements": "O O Si Si Si O O O Si O O Si O O Si O Si O Si Si O O O O O Si O Si O O O O Si O Si Si O O Si O O O O Si O O O O O O Si O O Si O O O O O O Si O Si O Si Si O O O Si Si O O O O O O O Hf O O Hf O Hf O Hf Hf O Hf O Hf Hf O O Hf O O O Hf O O O O O O Hf O O Hf O O Hf O O Hf O Hf O Hf O Hf Hf Hf O Hf O Hf O O O Hf O O O O O O O O O Hf O O Hf O O O Gd Gd Zr Gd O O O O Gd Zr Gd O O O O O Gd O", "tags": "111000111001100110111010000111100000001000100111101011110011111010111000221111211121221112211211222122211221112111112111122122111212121122111112111111111111111111111", "positions_angstrom": [[0.838, -0.022, 12.382], [9.709, 0.956, 10.666], [0.913, 6.487, 11.239], [5.177, 0.056, 7.201], [10.236, 8.836, 7.587], [8.065, 0.122, 8.9], [2.839, 5.264, 13.806], [9.714, 3.24, 15.361], [6.092, -0.241, 12.626], [1.141, 4.42, 7.981], [4.697, 5.555, 6.021], [3.112, 4.771, 15.354], [7.441, -0.2, 13.425], [2.021, 5.082, 5.616], [1.091, 3.98, 6.414], [2.378, 6.956, 11.82], [3.781, 9.2, 14.478], [6.965, 6.523, 7.164], [9.138, 10.126, 9.984], [4.585, 4.015, 9.553], [1.106, 6.39, 9.63], [5.476, 10.496, 8.764], [8.171, 6.836, 9.581], [4.266, 1.364, 6.802], [8.49, 2.088, 7.171], [3.159, 6.142, 6.146], [2.283, 10.496, 5.831], [5.127, 0.044, 10.332], [0.413, 5.134, 11.881], [1.602, 1.998, 10.816], [4.913, 6.076, 12.449], [9.384, 10.019, 6.791], [2.674, 8.983, 6.344], [4.204, 9.258, 6.922], [2.622, 1.268, 6.814], [8.585, 3.684, 6.828], [8.774, 4.814, 8.008], [2.877, 6.382, 7.734], [2.744, 1.509, 9.796], [6.706, 0.15, 6.595], [2.934, 7.616, 5.462], [1.292, 8.655, 7.176], [0.426, 8.134, 13.718], [8.154, 0.487, 7.322], [1.854, 2.555, 6.236], [8.336, 9.134, 10.971], [3.931, 2.534, 9.324], [3.69, 7.712, 13.983], [5.44, 3.774, 10.912], [9.471, 7.399, 7.394], [5.488, 2.785, 12.238], [7.084, 4.106, 6.237], [7.966, 6.806, 12.212], [0.361, 1.387, 11.73], [5.709, 9.36, 11.276], [4.323, 9.432, 15.951], [10.009, 3.853, 5.981], [5.543, 4.683, 8.384], [2.023, 3.508, 15.337], [10.242, 7.58, 11.27], [8.675, 7.539, 10.964], [3.24, 4.884, 9.764], [0.794, 9.662, 13.78], [2.164, 1.002, 8.374], [3.448, 6.518, 12.93], [2.068, 5.464, 8.797], [10.316, 2.333, 12.893], [3.551, 0.282, 10.512], [5.857, 1.186, 11.545], [8.352, 6.4, 8.027], [6.032, 5.204, 6.911], [10.206, 9.215, 9.168], [9.178, 3.036, 22.72], [1.673, 9.896, 22.101], [7.58, 0.7, 20.613], [1.946, 2.74, 18.562], [4.379, 6.944, 18.692], [9.556, 10.149, 18.816], [3.115, 8.296, 22.549], [9.747, 8.254, 16.772], [7.43, 3.971, 20.686], [8.351, 4.806, 19.063], [9.757, 8.38, 24.364], [5.747, 3.254, 21.614], [1.703, 1.301, 24.026], [2.884, 1.26, 22.363], [3.016, 8.486, 18.516], [4.796, 5.382, 21.443], [5.819, 2.983, 17.086], [3.932, 3.078, 22.515], [8.49, 1.117, 22.515], [0.453, 10.145, 20.446], [10.28, 8.249, 20.318], [6.614, 4.452, 23.26], [5.852, -0.236, 21.437], [1.448, 1.153, 16.388], [9.569, 6.73, 22.478], [7.016, 7.443, 24.291], [5.74, 6.316, 23.339], [7.203, 6.276, 14.71], [9.684, 9.871, 22.224], [1.308, 3.252, 22.226], [1.784, 8.348, 24.179], [6.582, 1.855, 22.618], [10.202, -0.241, 14.87], [0.43, 6.622, 23.939], [1.527, 6.512, 22.241], [6.528, 8.841, 20.084], [5.606, 7.03, 20.287], [4.654, 3.318, 18.819], [1.696, 4.727, 24.249], [3.577, 1.499, 18.988], [4.505, 4.088, 15.841], [9.997, 1.466, 20.704], [8.512, 1.365, 18.952], [2.984, 8.267, 20.573], [8.523, 4.94, 22.48], [1.718, 6.846, 18.776], [0.764, 3.098, 20.226], [4.185, 1.571, 17.012], [0.547, 6.456, 20.344], [2.827, 4.873, 22.54], [0.315, 3.084, 23.92], [7.215, 9.136, 16.96], [8.186, 8.239, 22.886], [9.699, 1.119, 24.208], [0.361, 10.05, 17.032], [2.067, 4.783, 20.446], [2.072, 1.397, 20.56], [7.183, 10.033, 22.884], [0.644, 6.644, 16.91], [9.72, 4.91, 24.26], [7.094, 6.349, 19.159], [5.2, 8.088, 22.102], [7.241, 6.629, 21.85], [0.871, 4.701, 17.502], [3.745, 6.463, 23.601], [4.111, -0.28, 22.787], [6.432, 1.528, 15.714], [1.628, 10.108, 18.773], [0.382, 2.843, 16.905], [4.716, 1.399, 20.739], [9.38, 1.217, 16.972], [0.491, 9.969, 23.814], [7.426, 3.968, 17.56], [4.199, 2.523, 13.119], [2.698, 5.961, 16.337], [8.571, 1.446, 14.792], [8.942, 7.773, 14.718], [5.787, -0.101, 17.032], [8.343, 8.198, 18.63], [1.763, 8.495, 16.833], [6.763, 3.403, 13.046], [4.356, 10.071, 18.64], [2.351, 9.998, 14.332], [3.068, 4.966, 18.434], [6.709, 5.519, 13.089], [0.403, 4.351, 13.856], [4.759, 10.154, 13.552], [10.253, 6.061, 15.216], [9.702, 3.07, 18.757], [9.884, 4.795, 20.733], [9.675, 6.298, 18.581], [3.271, 1.629, 15.039], [6.627, 1.396, 18.263]]}, "run_times": ["melt and quench of 2 cells with the learned potential PET-MAD, 64 runs (165 atoms): 2,067 to 12,737 s each on 4 vCPUs (AMD EPYC, Intel Xeon).", "r²SCAN relaxation in VASP, 128 runs (165 atoms): 1,001 to 4,158 s each on 16 vCPUs (AMD EPYC, Intel Xeon).", "HSE06 single point in VASP, 4 runs (165 atoms): 1,374 to 1,859 s each on 16 vCPUs (AMD EPYC, Intel Xeon)."]}